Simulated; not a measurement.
{"formula": "C10H12CuN6S2", "space_group": "P2_1/c", "property": "Bader charges", "method": {"name": "r²SCAN+rVV10, with Bader's analysis of the density", "program": "our DFT code", "known_error": "In our tests on over 100 crystals, our DFT code's and VASP's mean charges of an element differed by 0.01 e in the median, and by about 0.3 e at most, in perchlorates, where our DFT code's match a calculation with all the electrons."}, "notes": ["Sites are numbered by element in the order of the structure's list, and are given only where an element's atoms differ by 0.05 e or more.", "A Bader charge is not an oxidation state: in a salt it's usually smaller, and in an alloy it also counts how the atoms share the space.", "Our own script averages the atoms' charges, and gives any maximum of the density on a bond between two like atoms of a non-metal or metalloid to those atoms.", "The remaining notes are on the crystal's structure and ground state.", "Without a U, the gap in r²SCAN+rVV10 of a compound with moments on an open d shell can be several times too narrow.", "r²SCAN+rVV10 can choose the wrong magnetic order, or give one to a crystal that really has none."], "caution": "The crystal's structure or ground state is in some doubt; see the notes after the results.", "structure": {"cell": {"a": 5.56, "b": 14.241, "c": 8.328, "beta": 93.41}, "sites": [["Cu", "2a", 0, 0, 0], ["C", "4e", 0.0975, 0.1045, 0.3066], ["C", "4e", 0.1234, 0.1856, 0.5723], ["C", "4e", 0.2189, 0.589, 0.0504], ["C", "4e", 0.2571, 0.5419, 0.1925], ["C", "4e", 0.4442, 0.1182, 0.9392], ["N", "4e", 0.0063, 0.128, 0.4468], ["N", "4e", 0.0577, 0.5518, 0.2811], ["N", "4e", 0.2762, 0.0808, 0.9903], ["H", "4e", 0.0229, 0.2508, 0.5832], ["H", "4e", 0.1299, 0.1475, 0.6859], ["H", "4e", 0.273, 0.1263, 0.2724], ["H", "4e", 0.3056, 0.2016, 0.5398], ["H", "4e", 0.3274, 0.5989, 0.9487], ["H", "4e", 0.413, 0.5029, 0.2367], ["S", "4e", 0.3268, 0.6693, 0.6327]], "relaxed_in": "r²SCAN+rVV10", "starting_structure": "a measured one from the Crystallography Open Database"}, "values": {"mean_charges_e": {"Cu": 1.18, "C": 0.54, "N": -1.36, "H": 0.1, "S": 0.21}, "charges_of_unlike_sites_e": {"C1": 1.07, "C2": 0.31, "C3": 0.37, "C4": 0.43, "C5": 0.51, "N1": -1.35, "N2": -1.29, "N3": -1.44, "H1": 0.08, "H2": 0.07, "H3": 0.15, "H4": 0.07, "H5": 0.12, "H6": 0.11}, "mean_basin_volumes_Å3": {"Cu": 11.0, "C": 10.1, "N": 13.6, "H": 6.0, "S": 31.6}}, "ground_state": {"method": "r²SCAN+rVV10", "program": "our DFT code", "energy_above_hull_meV_per_atom": 213, "magnetic_order": "ferromagnetic", "kind_of_order_is_decided_in_this_method": false}, "notes_on_the_results": {"notes": ["The remaining notes are on the crystal's structure and ground state.", "Its volume ends 9% smaller than in the measured structure from which it began. The calculation leaves out thermal and zero-point expansion.", "The magnetic order is undecided, since the lowest states are too close to rank with confidence."]}, "run_times": {"this_property": ["Our DFT code, r²SCAN+rVV10 single point with Bader charges (62 atoms, 60 k-points, spin-polarised): 63 s on 16 vCPUs (AMD EPYC)."]}}